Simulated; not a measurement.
{"formula": "Y4InGa12", "space_group": "Im-3m", "property": "Bader charges", "method": {"name": "r²SCAN, with Bader's analysis of the density", "program": "our DFT code", "known_error": "In our tests on over 100 crystals, our DFT code's and VASP's mean charges of an element differed by 0.01 e in the median, and by about 0.3 e at most, in perchlorates, where our DFT code's match a calculation with all the electrons."}, "notes": ["Sites are numbered by element in the order of the structure's list, and are given only where an element's atoms differ by 0.05 e or more.", "A Bader charge is not an oxidation state: in a salt it's usually smaller, and in an alloy it also counts how the atoms share the space.", "Our own script averages the atoms' charges, and gives any maximum of the density on a bond between two like atoms of a non-metal or metalloid to those atoms.", "Electrons between the atoms, as in an electride, count as an atom's unless the density has a maximum there."], "values": {"mean_charges_e": {"Y": 1.6, "In": -0.01, "Ga": -0.53}, "charges_of_unlike_sites_e": {"Ga1": -0.49, "Ga2": -0.57}, "mean_basin_volumes_Å3": {"Y": 16.4, "In": 23.4, "Ga": 20.5}}, "structure": {"cell": {"a": 8.746}, "sites": [["Y", "8c", 0.25, 0.25, 0.25], ["In", "2a", 0, 0, 0], ["Ga", "12d", 0.25, 0, 0.5], ["Ga", "12e", 0.321, 0, 0]], "relaxed_in": "r²SCAN", "starting_structure": "a calculated one from the Alexandria database"}, "ground_state": {"method": "r²SCAN", "program": "our DFT code", "energy_above_hull_meV_per_atom": 47, "magnetic_order": "none"}, "run_times": {"this_property": ["Our DFT code, r²SCAN single point with Bader charges (17 atoms, 7×7×7 k-mesh): 52 s on 4 vCPUs (Intel Xeon)."]}}